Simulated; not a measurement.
{"step": "MoO(acac)2(OH)* + H* → MoO(acac)2* + H2O*", "abbreviations": {"acac": "acetylacetonate, C5H7O2"}, "face": "Mo(110)", "about": "Part of a network of reactions for the thermal atomic layer deposition of Mo on itself. The slab was cut from the crystal at rev-vdW-DF2's lattice (a = 3.149 Å), and is 6.7 Å thick, with its lowest 50% of atoms held. In rev-vdW-DF2's tests of this slab with Cl, CO and an adatom, a finer k-mesh than the energies' moved an energy of adsorption by up to 0.03 eV (1.5%), a wider cell (where the site was the same) by 0.02 eV (0.8%), and more held layers by 0.02 eV (0.9%), where the percentages are of those energies' mean size. ", "method": "Plane-wave PAW DFT in our DFT code. rev-vdW-DF2 made the structures and vibrations, from starts that learned potentials proposed, and r²SCAN+rVV10, optB88-vdW and RPBE are single points on those structures. optB88-vdW is close kin to rev-vdW-DF2, so their agreement shows little, and RPBE has no dispersion, so it binds large fragments too weakly. A star marks what is adsorbed. Each fragment is alone in its cell on a clean face, where a film that grows is crowded and rough. Energies are electronic, with no zero-point energy unless they say so. The slab is Mo100, with its lowest 50 atoms held, in a cell of 1.75 nm² by 25 Å, with a dipole correction. Its k-mesh is 2×2 shifted for structures and 3×3 for energies, which are extrapolated from a Gaussian smearing of 0.2 eV. Each energy had a search for lower electronic states. rev-vdW-DF2's also tested for a magnet, and the other methods have spin only where it found one. Wavenumbers are with the slab held still, so by the reduced mass the stretch of a bond to one of its atoms is too low, by up to about half where that atom is much the lighter. Reactants and products are each at their lowest found, and apart, from runs that aren't among those timed here. Atoms count as bonded within 1.22 times the sum of their covalent radii plus 0.1 Å, and hollows of different stacking aren't told apart.", "search": "The learned potential PET-MAD began 36 scans and 80 guesses with the bonds half made, and refined the lowest. Another learned potential climbed from 32 copies of the lowest tops. DFT tried 2 of the lowest paths, and a lower one may exist. Moves between sites and conformers are taken to be faster than the step. One calculator jumped between all these structures, which is the likely cause of any warning on its trajectory's energy.", "known_errors": ["Against 15 barriers of small molecules on Ru, Rh, Ir and NiAl, derived from measurements (three are those of functionals that match molecular beams, one of them RPBE), the mean absolute error was 0.41 eV (46% of the mean size) in rev-vdW-DF2, 0.50 (55%) in r²SCAN+rVV10, 0.35 (39%) in optB88-vdW and 0.16 (18%) in RPBE. On average rev-vdW-DF2 put the 7 from the gas 0.56 eV (77%) too low, the 5 splittings on the surface 0.29 eV (31%) too low and the 3 recombinations 0.28 eV (22%) too high. In rev-vdW-DF2, 29 differences between them of over 0.2 eV (0.87 on average) were 58% off, and 86% had the right sign. So rev-vdW-DF2 missed our pass mark (0.2 eV and 25%, with differences under 50% off and 85% right in sign). RPBE met it. Trends between faces are barely tested. No measured case had a halogen, a precursor or a large ligand, or was on Mo or a silicide.", "In all 26 whole reactions that were checked against tabulated enthalpies (of metal halides, carbonyls and RuO₄), all four methods put the way from the gaseous precursor to the film too far uphill, by a mean 1.6 to 1.9 eV a molecule (47% to 57% of the mean size). Their spread doesn't show this error, and how it's shared among the steps is unknown.", "A random 162 steps were searched again on PET-MAD alone, about three times as hard and from another seed. In rev-vdW-DF2 its top was over 0.1 eV lower (about 14% of a typical barrier) in 24, and that much higher in 11. Only 10 of the lower ones were converged saddles that lead to the products, and those were at most 0.5 eV lower.", "As a test of the program alone, VASP made r²SCAN+rVV10 single points on the same structures for 1099 steps of smaller fragments without spin. Its barriers differed from our DFT code's by a mean 0.004 eV (0.6% of their mean size), and by at most 0.03."], "outcome": "On the lowest proposed path DFT couldn't converge this step's saddle, so the barrier is only an estimate, which may be too high or too low. The top is no stationary point: DFT relaxed it with its reacting coordinates held where PET-MAD's path was highest, and with springs on any other bond within the adsorbate that was about to part. ", "reaction_energy_eV": {"rev-vdW-DF2": 0.73, "r²SCAN+rVV10": 0.89, "optB88-vdW": 0.66, "RPBE": 0.48, "range": "0.41 eV, 59% of their mean size (0.23 eV without RPBE)", "signs": "agree"}, "in_rev-vdW-DF2": {"apart": {"MoO(acac)2(OH)*": "Mo to 4 Mo; C to 1 Mo (×4); H to 1 Mo (×4); C to 3 Mo (×2); O to 1 Mo (×4); C to 2 Mo (×2); O to 3 Mo", "H*": "H to 3 Mo", "MoO(acac)2*": "Mo to 4 Mo; C to 1 Mo (×4); H to 1 Mo (×2); C to 2 Mo (×3); O to 1 Mo (×3); O to 3 Mo", "H2O*": "O to 1 Mo"}, "at_the_top": {"bonds_to_the_slab_Å": {"Mo1–Mo(s)": [2.45, 2.65, 2.65, 3.16], "C6–Mo(s)": [2.51, 2.65], "O7–Mo(s)": [2.13], "C8–Mo(s)": [2.28], "C10–Mo(s)": [2.52, 2.67, 2.67], "C11–Mo(s)": [2.6], "H13–Mo(s)": [2.04], "O15–Mo(s)": [2.15], "C20–Mo(s)": [2.24], "O21–Mo(s)": [2.17, 2.26], "C22–Mo(s)": [2.38, 2.52], "C24–Mo(s)": [2.26], "O29–Mo(s)": [2.08, 2.18], "O30–Mo(s)": [2.31, 2.32], "O32–Mo(s)": [2.07, 2.1, 2.27], "H33–Mo(s)": [2.07]}, "own_bonds_Å": {"C2–C6": 1.5, "Mo1–O7": 2.09, "C6–O7": 1.39, "C6–C8": 1.42, "C8–C10": 1.45, "C10–C11": 1.51, "C11–H13": 1.16, "Mo1–O15": 2.08, "C10–O15": 1.4, "C16–C20": 1.51, "Mo1–O21": 2.37, "C20–O21": 1.45, "C20–C22": 1.49, "C22–C24": 1.47, "C24–C25": 1.51, "C24–O29": 1.41, "Mo1–O32": 2.22, "O30–H33": 1.25}, "bader_charge_e": -3.93, "bader_charges_e": {"Mo1": 1.02, "C2": -0.01, "C6": 0.34, "O7": -1.09, "C8": -0.16, "C10": 0.29, "C11": -0.04, "O15": -1.09, "C16": 0.03, "C20": 0.21, "O21": -1.07, "C22": -0.27, "C24": 0.27, "C25": 0.04, "O29": -1.07, "O30": -1.11, "O32": -1.12}, "work_function_eV": {"clean": 4.84, "with_it": 3.76}, "d_band_centre_of_the_bonded_atoms_when_clean_eV": -0.2, "largest_move_of_a_slab_atom_Å": 0.16, "wavenumbers_cm-1": "1373i 83 95 111 119 137 143 153 155 173 176 185 202 208 220 223 234 243 252 254 262 263 269 280 288 306 308 310 351 362 369 383 405 408 416 432 446 479 486 513 533 545 549 561 622 640 681 702 772 807 820 839 869 894 923 968 971 992 999 1013 1031 1035 1046 1095 1132 1138 1143 1190 1197 1241 1301 1331 1332 1341 1344 1363 1380 1411 1414 1423 1424 1445 1469 1516 2295 2592 2889 2894 2925 2963 2970 2997 3012 3026 3033 3036 3042 3062 3468"}}, "notes": ["Whatever has over nine atoms other than H is in a wider cell than the rest. Each energy is taken against its own cell's clean slab."], "run_times": ["a search for a fragment's poses with the learned potential PET-MAD (132 atoms): 2,301 s on 16 vCPUs (Intel Xeon).", "a search for a step's saddles with the learned potential PET-MAD (133 atoms): 4,253 s on 16 vCPUs (AMD EPYC).", "rev-vdW-DF2 search for a saddle and its ends in our DFT code, with the learned potential PET-MAD choosing the steps (133 atoms): 13,607 s on 16 vCPUs (AMD EPYC).", "rev-vdW-DF2 relaxation of a slab in our DFT code (100 atoms): 112 s on 16 vCPUs (AMD EPYC).", "rev-vdW-DF2 single point on a slab in our DFT code, with a search for lower electronic states, 3 runs (100 to 133 atoms): 64 to 706 s each on 16 vCPUs (AMD EPYC).", "r²SCAN+rVV10 single point on a slab in our DFT code, with a search for lower electronic states, 2 runs (100 to 133 atoms): 253 to 459 s each on 16 vCPUs (AMD EPYC).", "optB88-vdW single point on a slab in our DFT code, with a search for lower electronic states, 2 runs (100 to 133 atoms): 78 to 170 s each on 16 vCPUs (AMD EPYC).", "RPBE single point on a slab in our DFT code, with a search for lower electronic states, 2 runs (100 to 133 atoms): 63 to 102 s each on 16 vCPUs (AMD EPYC).", "searches for saddles and their ends with a learned potential, and not DFT (133 atoms): 20 s on one shared H100.", "rev-vdW-DF2 force constants of an adsorbate by finite differences in our DFT code, 6 runs (133 atoms): 1,073 to 3,220 s each on 16 vCPUs (AMD EPYC, Intel Xeon)."]}